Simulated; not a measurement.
{"formula": "AgScCr2O7", "space_group": "C2", "property": "relaxed structure and formation energy", "method": {"name": "r²SCAN+U (U = 1 eV on Cr)", "program": "dft", "known_error": "On oxides and halides with a U in our tests, it missed measured formation enthalpies by 0.03 eV per atom and volumes by 1% on average. Its competing phases and elements may have used any of our builds. Put on one zero, their energies agreed within 0.13 meV per atom in nine of ten, but about one magnetic run in fifty ended in another state."}, "notes": ["A learned potential took the relaxation's first steps, and DFT finished it. No distortion of lower symmetry was looked for, except any that an order of spins or orbitals brings, so the crystal may be unstable against one.", "The hull is built from a list of measured and predicted phases of these elements, in the same method. Most of those were relaxed by a learned potential and then loosely by DFT, which in a few left the potential's cell as it was.", "The energies of the metals with a U, and of O₂, F₂ and Cl₂, each have a shift that is fitted to measured formation enthalpies.", "A label such as O1 counts that element's sites, in the structure's order.", "The formation energy is relative to fcc Ag, hcp Sc (ferromagnetic in r²SCAN, unlike the real metal; the moments lower that metal by about 40 meV per Sc atom), Cr's fitted energy and O₂'s fitted energy.", "Our list of phases has no other structure of this formula, so none was compared.", "r²SCAN+U can choose the wrong magnetic order, or give one to a crystal that really has none."], "caution": "Some of these results are doubtful; see the notes after them.", "values": {"formation_energy_eV_per_atom": -2.034, "energy_above_hull_meV_per_atom": 79, "band_gap_eV": 0.0, "states_at_fermi_level_per_eV_per_atom": 0.04, "unenhanced_sommerfeld_coefficient_mJ_per_K2_per_mol_of_atoms": 0.1, "density_g_per_cm3": 4.14, "volume_Å3_per_atom": 13.44, "magnetic_order": "ferromagnetic", "kind_of_order_is_decided_in_this_method": true, "net_moment_μB_per_formula_unit": 2.0, "dimensions_of_bonding": 3, "is_polar": true, "nearest_neighbours_Å": {"Cr–O": 1.66, "Sc–O": 2.09, "Ag–O": 2.3}, "neighbours": {"Ag": "6 O (2 at 2.30, 2 at 2.37 and 2 at 2.93 Å) [2 more O at 3.05 Å]", "Sc": "6 O (4 at 2.09 and 2 at 2.12 Å) [ScO₆ octahedron, angles 82 to 101°]", "Cr": "4 O at 1.66 to 1.75 Å [CrO₄ tetrahedron, angles 103 to 116°]", "O1": "2 Cr at 1.75 Å (139° apart)", "O2 and O4": "1 Cr at 1.68 to 1.71 Å, 1 Sc at 2.09 to 2.12 Å and 1 Ag at 2.30 to 2.37 Å", "O3": "1 Cr at 1.66 Å, 1 Sc at 2.09 Å (Cr–O–Sc 158°) and 1 Ag at 2.93 Å"}, "shortest_distances_of_other_pairs_Å": {"Cr–Cr": 3.28, "Ag–Cr": 3.32, "Ag–Sc": 3.36, "Sc–Cr": 3.47}, "lowest_mixture_of_other_formulas": [{"formula": "AgCr3O8", "space_group": "C2/m", "share_of_atoms": 0.545, "formation_energy_eV_per_atom": -1.646, "structure_is_from": "the Materials Project"}, {"formula": "Sc2O3", "space_group": "Ia-3", "share_of_atoms": 0.227, "formation_energy_eV_per_atom": -3.946, "structure_is_from": "the Materials Project"}, {"formula": "Ag2CrO4", "space_group": "Pnma", "share_of_atoms": 0.159, "formation_energy_eV_per_atom": -1.107, "structure_is_from": "the Materials Project"}, {"formula": "CrO2", "space_group": "P4_2/mnm", "share_of_atoms": 0.068, "formation_energy_eV_per_atom": -2.077, "structure_is_from": "the Materials Project"}], "energy_above_that_mixture_meV_per_atom": 79}, "structure": {"cell": {"a": 7.08, "b": 8.684, "c": 4.919, "beta": 102.07}, "sites": [["Ag", "2a", 0, 0, 0], ["Sc", "2a", 0, 0.6125, 0], ["Cr", "4c", 0.212, 0.2785, 0.4159], ["O", "2b", 0, 0.2071, 0.5], ["O", "4c", 0.1219, 0.7871, 0.2852], ["O", "4c", 0.1645, 0.444, 0.2475], ["O", "4c", 0.2307, 0.6395, 0.8001]], "relaxed_in": "r²SCAN+U (U = 1 eV on Cr)", "before_relaxation": {"source": "a calculated one from the Open Quantum Materials Database", "space_group": "C2", "cell": {"a": 7.039, "b": 8.676, "c": 4.923, "beta": 101.47}, "sites": [["Ag", "2a", 0, 0, 0], ["Sc", "2a", 0, 0.6102, 0], ["Cr", "4c", 0.2124, 0.2782, 0.4217], ["O", "2b", 0, 0.1919, 0.5], ["O", "4c", 0.1213, 0.7885, 0.2785], ["O", "4c", 0.1597, 0.4461, 0.2537], ["O", "4c", 0.2322, 0.6393, 0.806]]}}, "notes_on_the_results": {"notes": ["The states at the Fermi level are averaged over about 0.1 eV. Its bands overlap so little that this average may be what gives it most of them, so they and the Sommerfeld coefficient are only rough.", "Through its 6 O, Ag shares edges with 3 Sc, and corners with 6 Cr. Through its 6 O, Sc shares edges with 3 Ag, and corners with 6 Cr. Through its 4 O, Cr shares corners with 3 Ag, 3 Sc and 1 Cr (Cr–O–Cr 139°).", "Occupations of the d shells' natural orbitals, out of 1 for each spin, with U = 1 eV on Cr: Cr, majority 0.91, 0.53, 0.44, 0.41, 0.36 and minority 0.38, 0.36, 0.33, 0.31, 0.24.", "The electrons with a U may settle in several states, and this is the lowest that a search found in this cell.", "Any gap is under 0.05 eV, as the valence and conduction bands touch or nearly do. They are at most 0.03 eV apart.", "The crystal comes out as a metal with its U, which suits insulators: a U favours moments, and an order of charges or orbitals that would open a gap can be missed."]}, "run_times": {"relaxation_and_ground_state": ["The learned potential PET-OMat, first guess at the structure, which DFT may not use (11 atoms): 16 s on 4 vCPUs (AMD EPYC).", "r²SCAN+U single point, 17 runs (11 atoms): from 11 s (36 k-points, spin-polarised, light settings) to 35 s (160 k-points, spin-polarised, light settings) on 4 vCPUs (AMD EPYC), summing to 6.6 min.", "r²SCAN+U single point, 22 runs (spin-polarised): from 12 s (11 atoms, 120 k-points, light settings) to 4.8 min (44 atoms, 192 k-points) on 16 vCPUs, summing to 16 min.", "r²SCAN+U search for the lowest filling of the orbitals, 2 runs (11 atoms, 3×3×3 k-mesh, spin-polarised, light settings): 14 to 54 s each on 4 vCPUs (AMD EPYC).", "r²SCAN+U relaxation, 2 runs (spin-polarised): 49 s (11 atoms, 288 k-points, 8 steps) and 51 s (22 atoms, 60 k-points, 7 steps) on 16 vCPUs (AMD EPYC).", "r²SCAN+U single point with band energies, 4 runs (11 atoms, 768 k-points, spin-polarised): from 23 s (bands at 11 k-points) to 40 s (bands at 52 k-points) on 16 vCPUs (AMD EPYC), summing to 2.3 min.", "Together these used 5.9 vCPU-hours."]}}